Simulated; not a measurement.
{"material": "amorphous Ho₂O₃ on 4H-SiC", "family": "amorphous insulators on GaN and silicon carbide", "design": {"channel": "4H-SiC", "host": "Ho", "guest": null, "share": 0.5, "nitrogen": 0}, "what": "one cell of amorphous Ho₂O₃", "formula": "Ho38O57", "method": "Quenched from the melt with the learned potential PET-MAD, which also gave the vibrations, and relaxed with its cell in r²SCAN (our DFT code). The gap with vibrations is from one snapshot, so its difference from the gap at rest is noisy. A gap is at Γ. It passes over one filled level for every 20 anions, and up to as many empty ones that are spread over fewer than ten atoms. The optical permittivity is from r²SCAN in VASP.", "check_against_measurements": {"summary": "Barriers for holes were compared with 18 photoemission values from three groups, mostly of simple oxides on GaN. A change of insulator within one group's values was 0.63 eV off, against 1.03 eV for predicting no change, but among the metal oxides alone it was hardly better than predicting no change. Barriers for electrons failed the same check (1.6 eV off, no better than no change), and oxynitrides, the interface's own dipole and the other properties are unchecked.", "properties": {"barrier for holes": {"bar": "missed, with an error in a change of 0.63 eV, where 0.5 was allowed and predicting no change gives 1.03", "least_change_taken_as_resolved": "0.65 eV"}}, "failed": {"barrier for electrons": "an error in a change of 1.63 eV, against a bar of 0.50 and 1.60 for predicting no change"}}, "known_limit": "Against 12 measured cases on GaN and SiC, ten of this method's conduction edges were within about 0.8 eV, as often high as low. MgO's was about 3 eV too low, and that of an oxide of Al and Ti 1.5 eV too high. So a change in the barrier for electrons between insulators was no better than predicting none. Where our DFT code holds a lanthanide's 4f shell in the core, it uses pslibrary's PAW files with an added f projector. That projector was set by agreement with VASP, so a repeat in VASP isn't wholly independent.", "caveats": ["The learned potential treated Ho as Y. DFT has Ho with its 4f shell in the core, so the edges leave out any 4f levels.", "By our own rule, a cell is partly crystallised if its cations' strongest Bragg peak is over half a perfect crystal's. Glassy ones have 0.15 to 0.4 of it, and some lie between.", "The hybrid's gaps of these glasses can miss those of real films by about 2 eV either way. Silica's is 9.9 eV against a measured 8.9 (Afanas'ev and Stesmans, 2000), and MgO's barriers on GaN are 2.3 eV for holes and 0.1 for electrons, against a measured 1.2 and 2.8 (Supardan and colleagues, 2019)."], "quench_ps": 13.8, "partly_crystallised": false, "density_g_cm3": 8.485, "optical_permittivity_zz": 3.832, "gap_ev": {"r2scan": 3.914, "hse06": 4.873, "dielectric_dependent_pbe0": 5.705, "dielectric_dependent_pbe0_with_vibrations": 5.472}, "cations": {"Ho": {"anions_around": 6.053, "median_bond_angstrom": 2.257}}, "largest_force_left_ev_angstrom": 0.014, "structure_from_learned_potential": {"lattice_angstrom": [[11.363, 0.0, 0.0], [0.0, 11.363, 0.0], [0.0, 0.0, 11.363]], "sites_fractional": [["Ho", 0.4753, 0.3404, 0.0792], ["Ho", 0.2509, 0.377, 0.3717], ["O", 0.7468, 0.3269, 0.2791], ["Ho", 0.7096, 0.3501, 0.8929], ["O", 0.3753, 0.9692, 0.9005], ["O", 0.3939, 0.8178, 0.6809], ["O", 0.4731, 0.6991, 0.4672], ["Ho", 0.2109, 0.4306, 0.8214], ["O", 0.1712, 0.0692, 0.7982], ["Ho", 0.9262, 0.9068, 0.143], ["O", 0.2443, 0.9538, 0.3025], ["O", 0.9465, 0.5359, 0.1868], ["Ho", 0.1017, 0.6217, 0.2721], ["O", 0.7297, 0.8217, 0.2302], ["O", 0.8472, 0.0426, 0.0139], ["O", 0.9086, 0.7846, 0.9925], ["O", 0.932, 0.9964, 0.7764], ["O", 0.1315, 0.5441, 0.9678], ["O", 0.6841, 0.1256, 0.4843], ["Ho", 0.5073, 0.8434, 0.8414], ["Ho", 0.527, 0.0519, 0.0624], ["O", 0.6066, 0.439, 0.7475], ["Ho", 0.0321, 0.6861, 0.8732], ["O", 0.6074, 0.1103, 0.2279], ["Ho", 0.6852, 0.9806, 0.3466], ["O", 0.0633, 0.2939, 0.8886], ["Ho", 0.5176, 0.5362, 0.3688], ["O", 0.711, 0.5673, 0.3243], ["O", 0.4124, 0.2352, 0.467], ["Ho", 0.7523, 0.6, 0.7069], ["Ho", 0.8762, 0.9022, 0.6156], ["Ho", 0.7972, 0.1874, 0.1407], ["Ho", 0.7933, 0.4137, 0.4485], ["Ho", 0.2983, 0.5977, 0.067], ["O", 0.2144, 0.7249, 0.4297], ["O", 0.3662, 0.442, 0.9572], ["O", 0.9281, 0.2977, 0.5364], ["Ho", 0.669, 0.1326, 0.674], ["O", 0.1796, 0.8003, 0.9219], ["O", 0.6258, 0.2245, 0.0203], ["O", 0.1057, 0.5014, 0.4249], ["Ho", 0.1027, 0.8853, 0.423], ["Ho", 0.3333, 0.0669, 0.4292], ["Ho", 0.767, 0.4827, 0.1555], ["O", 0.3588, 0.5189, 0.7235], ["O", 0.4556, 0.6445, 0.2175], ["O", 0.6096, 0.3962, 0.4926], ["Ho", 0.8007, 0.8975, 0.8833], ["O", 0.9911, 0.7886, 0.2825], ["O", 0.3823, 0.178, 0.0299], ["O", 0.4506, 0.7039, 0.9667], ["O", 0.994, 0.0295, 0.5134], ["O", 0.084, 0.9983, 0.0679], ["Ho", 0.0366, 0.3926, 0.0822], ["Ho", 0.5765, 0.7577, 0.1162], ["Ho", 0.9753, 0.179, 0.3787], ["O", 0.4587, 0.3741, 0.265], ["O", 0.4489, 0.895, 0.1565], ["O", 0.1674, 0.2027, 0.4297], ["O", 0.2293, 0.7393, 0.1721], ["O", 0.8694, 0.7502, 0.7493], ["Ho", 0.015, 0.0993, 0.9195], ["Ho", 0.4467, 0.3588, 0.6244], ["Ho", 0.2289, 0.8853, 0.7545], ["Ho", 0.5567, 0.8354, 0.57], ["Ho", 0.247, 0.9065, 0.0702], ["O", 0.8453, 0.3504, 0.0391], ["O", 0.5927, 0.6962, 0.7429], ["O", 0.8587, 0.0488, 0.2783], ["O", 0.066, 0.5005, 0.7209], ["O", 0.8412, 0.4826, 0.8215], ["O", 0.6279, 0.8967, 0.9812], ["O", 0.5027, 0.1957, 0.7371], ["O", 0.2296, 0.99, 0.5687], ["Ho", 0.8248, 0.7194, 0.3731], ["Ho", 0.368, 0.797, 0.3159], ["Ho", 0.0398, 0.6103, 0.5684], ["Ho", 0.128, 0.1409, 0.6191], ["O", 0.7324, 0.845, 0.4874], ["O", 0.966, 0.7774, 0.5084], ["O", 0.3633, 0.4825, 0.4839], ["O", 0.6163, 0.487, 0.0197], ["O", 0.2639, 0.2782, 0.7038], ["O", 0.4875, 0.9433, 0.4237], ["Ho", 0.9431, 0.3517, 0.7335], ["Ho", 0.5756, 0.2467, 0.3672], ["O", 0.1516, 0.724, 0.6848], ["Ho", 0.3213, 0.6524, 0.5849], ["O", 0.6625, 0.9433, 0.7197], ["Ho", 0.4988, 0.5523, 0.8535], ["Ho", 0.3442, 0.154, 0.8423], ["O", 0.8445, 0.5726, 0.5385], ["O", 0.2078, 0.4692, 0.1958], ["O", 0.7988, 0.2282, 0.7744], ["O", 0.9916, 0.2504, 0.2027]]}, "structure_after_r2scan": {"lattice_angstrom": [[11.212, -0.506, -0.115], [-0.506, 11.378, 0.191], [-0.115, 0.191, 11.04]], "sites_fractional": [["Ho", 0.4756, 0.3172, 0.0859], ["Ho", 0.1721, 0.3944, 0.4306], ["O", 0.7667, 0.3296, 0.276], ["Ho", 0.6885, 0.3233, 0.8732], ["O", 0.3763, 0.9559, 0.9131], ["O", 0.3855, 0.8002, 0.6899], ["O", 0.4629, 0.6829, 0.4749], ["Ho", 0.2218, 0.4281, 0.8132], ["O", 0.1811, 0.0569, 0.8056], ["Ho", 0.9051, 0.9142, 0.1418], ["O", 0.2647, 0.9516, 0.2989], ["O", 0.9551, 0.5624, 0.1071], ["Ho", 0.0801, 0.6387, 0.2544], ["O", 0.7378, 0.8232, 0.2368], ["O", 0.8507, 0.0537, 0.9969], ["O", 0.8714, 0.7856, 0.9984], ["O", 0.9351, 0.0304, 0.756], ["O", 0.1483, 0.5377, 0.9561], ["O", 0.7331, 0.1249, 0.4683], ["Ho", 0.501, 0.8356, 0.8517], ["Ho", 0.523, 0.0359, 0.0681], ["O", 0.6194, 0.4566, 0.7523], ["Ho", 0.0083, 0.6786, 0.9099], ["O", 0.5908, 0.1163, 0.2344], ["Ho", 0.6602, 0.966, 0.3358], ["O", 0.0643, 0.295, 0.8716], ["Ho", 0.5107, 0.523, 0.3725], ["O", 0.7128, 0.5706, 0.2966], ["O", 0.4888, 0.1856, 0.527], ["Ho", 0.7541, 0.6106, 0.7203], ["Ho", 0.8731, 0.9193, 0.6038], ["Ho", 0.7967, 0.1884, 0.1242], ["Ho", 0.8099, 0.4412, 0.4376], ["Ho", 0.3037, 0.5833, 0.0872], ["O", 0.1985, 0.7139, 0.4325], ["O", 0.364, 0.4268, 0.9715], ["O", 0.9542, 0.3201, 0.5139], ["Ho", 0.6469, 0.1327, 0.6461], ["O", 0.1451, 0.8158, 0.9331], ["O", 0.6207, 0.2077, 0.0189], ["O", 0.9733, 0.5579, 0.3989], ["Ho", 0.1094, 0.8898, 0.4175], ["Ho", 0.3476, 0.0717, 0.4368], ["Ho", 0.7739, 0.4803, 0.1377], ["O", 0.3792, 0.5128, 0.7264], ["O", 0.4505, 0.6363, 0.2247], ["O", 0.6175, 0.4026, 0.491], ["Ho", 0.7929, 0.9081, 0.8714], ["O", 0.9922, 0.804, 0.2759], ["O", 0.3712, 0.1499, 0.0459], ["O", 0.4518, 0.6907, 0.9782], ["O", 0.0016, 0.0368, 0.4918], ["O", 0.078, 0.0043, 0.0785], ["Ho", 0.0378, 0.3958, 0.0712], ["Ho", 0.5924, 0.7463, 0.1276], ["Ho", 0.9212, 0.1732, 0.3824], ["O", 0.482, 0.3595, 0.2675], ["O", 0.5012, 0.8838, 0.1984], ["O", 0.2073, 0.2132, 0.4559], ["O", 0.238, 0.7396, 0.1664], ["O", 0.872, 0.7748, 0.7507], ["Ho", 0.0281, 0.1018, 0.9163], ["Ho", 0.4608, 0.3581, 0.6307], ["Ho", 0.2254, 0.8717, 0.7606], ["Ho", 0.5551, 0.8177, 0.582], ["Ho", 0.2326, 0.9175, 0.0781], ["O", 0.8444, 0.3518, 0.01], ["O", 0.6031, 0.7053, 0.7664], ["O", 0.8327, 0.0476, 0.2581], ["O", 0.1342, 0.4713, 0.621], ["O", 0.9222, 0.5269, 0.7655], ["O", 0.6295, 0.8979, 0.9882], ["O", 0.529, 0.2179, 0.774], ["O", 0.2299, 0.9835, 0.5715], ["Ho", 0.8266, 0.7232, 0.3798], ["Ho", 0.3705, 0.7885, 0.3246], ["Ho", 0.0121, 0.6248, 0.5918], ["Ho", 0.1341, 0.1294, 0.6224], ["O", 0.7257, 0.8452, 0.4864], ["O", 0.9691, 0.7943, 0.5181], ["O", 0.3508, 0.4585, 0.4835], ["O", 0.6205, 0.464, 0.0133], ["O", 0.2842, 0.2712, 0.7176], ["O", 0.4842, 0.9366, 0.447], ["Ho", 0.9531, 0.3515, 0.7136], ["Ho", 0.6003, 0.2482, 0.37], ["O", 0.148, 0.7013, 0.71], ["Ho", 0.3023, 0.6315, 0.5925], ["O", 0.6497, 0.9524, 0.7193], ["Ho", 0.5068, 0.5478, 0.8697], ["Ho", 0.3558, 0.1463, 0.8504], ["O", 0.8025, 0.598, 0.5438], ["O", 0.1766, 0.4776, 0.2261], ["O", 0.7847, 0.2546, 0.729], ["O", 0.9814, 0.2559, 0.2034]]}, "run_times": ["r²SCAN and HSE06 on the channel's crystal in our DFT code (8 atoms): 8 s on 16 vCPUs (Intel Xeon).", "melt, quench and vibrations of the glass with PET-MAD, 6 runs (95 atoms): 888 to 1,069 s each on 4 vCPUs (Intel Xeon).", "r²SCAN relaxation of the glass in our DFT code, 6 runs (95 atoms): 86 to 418 s each on 16 vCPUs (AMD EPYC).", "levels of the glass in our DFT code, once with HSE06 and twice with dielectric-dependent PBE0, 6 runs (95 atoms): 182 to 625 s each on 16 vCPUs (AMD EPYC, Intel Xeon).", "melt and quench of the insulator on the channel with PET-MAD, 10 runs (270 atoms): 905 to 1,355 s each on 16 vCPUs (AMD EPYC, Intel Xeon).", "r²SCAN relaxation of the stack in our DFT code, 10 runs (366 atoms): 257 to 642 s each on 16 vCPUs (AMD EPYC, Intel Xeon)."]}